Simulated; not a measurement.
{"formula": "PuRh2Si2", "space_group": "I4/mmm", "property": "altermagnetism and spin splitting", "method": {"name": "r²SCAN", "program": "dft", "known_error": "Its classing of a given order agreed with a second analysis for all 137 antiferromagnets in our tests, so it is as sure as the calculated order and structure."}, "notes": ["These values belong to the calculated collinear order, which may well not be the real one, and another order would have others.", "The values leave out spin–orbit coupling.", "The remaining notes are on the crystal's structure and ground state.", "A partly filled 5f shell has several states in r²SCAN, and a calculation can end in one that is up to 0.1 eV per atom above the lowest, with another gap and another ranking of the magnetic orders. In our tests, r²SCAN's volumes for metals with moments on plutonium ran from 6% too small to 10% too large.", "The moments on plutonium are the spins alone, without the orbital moment, which opposes the spin and is usually as large or larger. The real moments on plutonium, and their order, may be quite different, and in many such metals they vanish. With five 5f electrons plutonium's real moment is about 1 μB at most, and with six it is zero, so a larger spin here doesn't mean a larger real moment.", "DFT can miss strong correlation in the 5f bands of plutonium, so the real states at the Fermi level may be quite different.", "r²SCAN can give a metal moments that are too large, or that the real one lacks, and can choose the wrong order."], "structure": {"cell": {"a": 4.041, "c": 10.152}, "sites": [["Pu", "2a", 0, 0, 0], ["Rh", "4d", 0, 0.5, 0.25], ["Si", "4e", 0, 0, 0.3762]], "relaxed_in": "r²SCAN", "starting_structure": "a calculated one from the Materials Project"}, "values": {"is_altermagnet": false, "largest_spin_moment_within_a_sphere_μB": 4.89}, "ground_state": {"method": "r²SCAN", "program": "dft", "energy_above_hull_meV_per_atom": 0, "magnetic_order": "antiferromagnetic"}, "notes_on_the_results": {"notes": ["In the calculated order, spins are parallel out to 5.72 Å, and opposed in all of the Pu–Pu pairs at 5.83 Å and in none at 8.08 Å. The real crystal's pattern can be another.", "It isn't an altermagnet, since a translation takes one spin's atoms to the other's, which makes the two spins' bands the same at every k-point. None of the orders that were searched is one."]}}